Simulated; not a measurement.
{"formula": "MgFeAlO4", "space_group": "P4_122", "property": "band gap and magnetic moments under pressure", "method": {"name": "r²SCAN+U (U = 2.5 eV on Fe), from cells of slightly less and more volume with the shape and atoms relaxed, at 0 K", "program": "dft", "known_error": "In our tests of r²SCAN on nine mostly stiff crystals without moments, the gap's dE/d ln V was on average 1.0 eV from the measured one and its dE/dP 7 meV per GPa, though a soft crystal's error per GPa can be many times that, and those tests say nothing of a magnet's slopes."}, "notes": ["The remaining notes are on the crystal's structure and ground state.", "In our tests on oxides, the gap in r²SCAN with a U missed measured ones by 0.5 eV on average, and was about as often too wide as too narrow.", "r²SCAN+U can choose the wrong magnetic order, or give one to a crystal that really has none."], "caution": "Some of these results are doubtful; see the notes after them.", "structure": {"cell": {"a": 5.864, "c": 8.246}, "sites": [["Mg", "4c", 0.2512, 0.2512, 0.375], ["Fe", "4a", 0, 0.2577, 0], ["Al", "4b", 0.5, 0.2581, 0], ["O", "8d", 0.0314, 0.2625, 0.7539], ["O", "8d", 0.2622, 0.4819, 0.9819]], "relaxed_in": "r²SCAN+U (U = 2.5 eV on Fe)", "starting_structure": "a calculated one from the Open Quantum Materials Database"}, "values": {"gap_slope_with_pressure_meV_per_GPa": -3.2, "gap_slope_with_log_volume_eV": 0.6, "least_direct_gap_slope_with_log_volume_eV": 0.44, "log_moment_slope_with_log_volume": 0.02, "hydrostatic_bulk_modulus_GPa": 187}, "ground_state": {"method": "r²SCAN+U", "program": "dft", "energy_above_hull_meV_per_atom": 26, "band_gap_eV": 2.44, "magnetic_order": "antiferromagnetic"}, "notes_on_the_results": {"notes": ["With 2% less and more volume (steps of 0.02 in ln V), and the shape and atoms relaxed, in the same magnetic order, the pressure changes by +3.88 and −3.58 GPa, which is a bulk modulus of 187 GPa. Each 1% of volume changes a by 0.33% and c by 0.34%.", "The r²SCAN+U gap changes by −13 meV when squeezed and by +11 meV when stretched, so dE/d ln V is 0.60 eV and dE/dP is −3.2 meV per GPa.", "The least direct gap changes by −10 meV when squeezed and by +8 meV when stretched, so its dE/d ln V is 0.44 eV and its dE/dP is −2.3 meV per GPa.", "The integral of the spin density's size, which is 0.71 μB per atom, changes by −0.04% when squeezed and by +0.04% when stretched, so d ln m/d ln V is 0.02.", "A slope of under 1 eV in the volume is within the method's error, so even its sign is unsure."]}, "run_times": {"this_property": ["r²SCAN+U relaxation in a fixed cell, 5 runs (56 atoms, 5×5×5 k-mesh, spin-polarised): from 63 s (3 steps) to 1.8 min (4 steps) on 16 vCPUs (AMD EPYC), summing to 6.5 min.", "r²SCAN+U single point with band energies, 3 runs (56 atoms, 5×5×5 k-mesh, bands at 28 k-points, spin-polarised): 55 to 59 s each on 16 vCPUs (AMD EPYC), summing to 2.9 min.", "Together these used 2.5 vCPU-hours."]}}